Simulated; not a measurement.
{"material": "amorphous In₇₀Ge₂₄Zr₆ oxide", "family": "amorphous oxide semiconductors", "design": {"base": "In", "second": "Zr", "second_percent": 6, "third": "Ge", "third_percent": 24, "fourth": null, "fourth_percent": 0}, "nominal_atomic_percent": {"Ge": 9.06, "In": 26.42, "O": 62.26, "Zr": 2.26}, "method": "One cell of this glass, which learned potentials quenched from the melt and DFT then relaxed. One cell's values scatter about the glass's. Springs kept the hot anions from pairing. So fast a quench leaves more disorder than a real glass has, and the composition may really crystallise or unmix. VASP then calculated the cells in r²SCAN+rVV10 at one k-point, without spin. A cell counts as relaxed if no force is over 0.15 eV/Å. A learned potential proposes how the ions follow a strain or a field, and directions in which it slides are pinned. That can leave one cell's modulus a fifth too high. The moduli are Voigt's averages, an upper bound. Neighbours are counted within 1.32 times the cation's usual distance to its three nearest anions, and their means are over the cations. The mean bond length averages each kind of bond's median. The formation energy is from the elements' crystals and molecules, whose runs had their own cutoff and k-meshes, with no correction. The electrons' responses are plain r²SCAN's. ε∞ is from our DFT code, by perturbation theory on a 3×3×3 mesh, with the cells as VASP had relaxed them. The ions' part of κ is VASP's, with Born charges from a finite field at one k-point. The spectrum is VASP's, of independent electrons on a 3×3×3 mesh, with the empty bands raised by HSE06's shift. Tauc's line is fitted where α is 30,000 to 200,000 per cm, and no gap is given where it ends well below the cells' lowest transitions. The index is at 633 nm, from our DFT code's ε∞, with that spectrum's dispersion.", "check_against_measurements": {"summary": "Against measurements on dense films and bulk glasses of oxides and oxynitrides, this method's mean error, and its root-mean-square error in a change, were: density 1% low and 5% (45 cases); Young's modulus 18% low and 21% (29 cases); index 1% high and 3% (34 cases); dielectric constant κ 3% low and 37% (76 cases); Tauc gap 13% low and 23% (31 cases, and 1 with no value). Over amorphous materials of all sorts, they were 1% high and 2% for 50 bond lengths, and 1% high and 13% for 53 coordination numbers. No formation energy or thermal conductivity was compared. Those cases had ε∞ from VASP's finite field at one k-point, so the index and κ with our DFT code's ε∞ haven't been compared with measurements.", "properties": {"density": {"bar": "met", "least_change_taken_as_resolved": "12%"}, "Young's modulus": {"bar": "missed, with an error in a change of 21% (23% among films), against a bar of 11% and 64% for predicting no change", "least_change_taken_as_resolved": "26%"}, "refractive index": {"bar": "missed, with an error in a change of 4.1% among films, against a bar of 3.5% and 19% for predicting no change", "least_change_taken_as_resolved": "7%"}, "dielectric constant κ": {"bar": "missed, with an error in a change of 37% (45% among films), against a bar of 15% and 90% for predicting no change", "least_change_taken_as_resolved": "57%"}, "mean bond length": {"bar": "missed, with an error in a change of 2.7% among films, against a bar of 2% and 22% for predicting no change", "least_change_taken_as_resolved": "4%"}, "mean coordination number": {"bar": "missed, with an error in a change of 13% (15% among films), against a bar of 10% and 69% for predicting no change", "least_change_taken_as_resolved": "17%"}}}, "atoms_in_the_cell": {"Ge": 9, "In": 26, "O": 61, "Zr": 2}, "density_g_per_cm3": 6.263, "youngs_modulus_gpa": 93.92, "mean_coordination": 5.378, "mean_bond_length_angstrom": 2.082, "formation_energy_ev_per_atom": -1.887, "static_dielectric_constant": 16.805, "refractive_index": 2.09, "bulk_modulus_gpa": 82.877, "shear_modulus_gpa": 35.816, "electronic_dielectric_constant": 4.165, "hse06_gap_between_levels_at_gamma_ev": 2.563, "failures": [], "structure_from_the_learned_potential": {"cubic_cell_side_angstrom": 10.86, "positions_angstrom": {"Ge": [[8.879, 10.455, 0.641], [1.126, 0.302, 2.053], [3.913, 7.126, 9.576], [1.867, 6.037, 7.133], [4.793, 2.448, 0.045], [5.434, 10.155, 7.427], [10.074, 2.34, 0.043], [3.649, 1.084, 5.45], [1.568, 5.783, 2.544]], "In": [[0.731, 8.196, 0.348], [6.667, 6.935, 3.625], [1.548, 4.8, 10.233], [1.508, 9.261, 8.13], [7.388, 4.529, 9.602], [3.574, 10.331, 10.429], [9.097, 9.87, 6.645], [3.516, 8.623, 2.423], [2.474, 3.012, 2.647], [1.926, 1.86, 8.752], [1.207, 9.473, 4.954], [6.967, 1.688, 5.637], [4.736, 5.378, 1.475], [10.023, 6.432, 5.085], [4.57, 4.148, 7.918], [4.701, 4.52, 4.845], [9.008, 9.547, 3.404], [6.231, 0.024, 2.33], [7.054, 6.767, 6.947], [9.385, 5.321, 1.57], [9.703, 1.912, 3.844], [3.956, 7.961, 6.021], [9.421, 3.399, 7.298], [7.059, 1.066, 9.379], [6.882, 7.75, 0.497], [6.933, 3.229, 2.243]], "O": [[10.153, 8.476, 4.766], [6.253, 1.573, 0.647], [10.732, 6.224, 0.095], [1.749, 10.821, 9.418], [2.995, 4.845, 6.27], [5.374, 7.938, 9.917], [4.237, 3.358, 1.436], [2.904, 10.678, 4.594], [8.013, 6.339, 5.135], [0.398, 2.551, 7.183], [5.628, 3.333, 6.283], [3.637, 9.614, 7.29], [1.652, 7.716, 6.574], [2.993, 5.08, 3.328], [8.951, 5.291, 7.88], [5.231, 0.496, 6.011], [5.973, 8.63, 6.732], [0.173, 10.792, 3.499], [9.049, 3.733, 0.154], [5.295, 6.53, 5.306], [3.545, 5.723, 10.583], [6.286, 1.709, 3.571], [10.736, 8.585, 9.344], [1.818, 9.728, 1.297], [10.794, 1.533, 1.456], [8.102, 6.884, 2.056], [2.101, 7.172, 1.656], [0.763, 2.821, 4.088], [9.194, 0.867, 10.28], [0.881, 5.967, 8.592], [6.961, 9.099, 3.28], [8.053, 2.732, 8.659], [0.551, 5.214, 6.033], [1.326, 4.373, 1.447], [8.389, 0.421, 2.139], [8.127, 6.581, 10.119], [10.809, 5.989, 3.166], [7.322, 0.103, 7.437], [8.896, 3.554, 2.763], [0.306, 10.236, 6.706], [8.678, 2.842, 5.482], [5.558, 3.007, 9.432], [4.631, 9.986, 1.361], [3.565, 6.596, 7.912], [3.476, 2.665, 4.562], [6.082, 5.538, 8.282], [7.434, 9.755, 10.851], [5.267, 10.817, 9.063], [5.205, 7.316, 2.001], [3.408, 1.563, 10.425], [0.49, 2.918, 9.906], [8.653, 0.198, 4.927], [2.621, 1.101, 2.185], [8.81, 7.962, 7.455], [9.966, 9.279, 1.334], [6.541, 4.623, 0.66], [2.703, 3.814, 8.743], [2.667, 8.365, 9.911], [2.759, 8.109, 4.247], [2.79, 1.796, 6.797], [5.928, 4.835, 3.237]], "Zr": [[9.732, 6.836, 8.992], [1.588, 3.301, 5.807]]}}, "structure_relaxed_by_dft": {"cubic_cell_side_angstrom": 10.835, "positions_angstrom": {"Ge": [[8.869, 10.428, 0.632], [1.13, 0.306, 2.056], [3.905, 7.105, 9.544], [1.853, 5.996, 7.125], [4.784, 2.453, 0.044], [5.433, 10.119, 7.405], [10.048, 2.352, 0.054], [3.651, 1.057, 5.418], [1.582, 5.798, 2.569]], "In": [[0.737, 8.178, 0.343], [6.649, 6.926, 3.617], [1.542, 4.799, 10.223], [1.498, 9.239, 8.11], [7.366, 4.522, 9.581], [3.578, 10.306, 10.394], [9.084, 9.856, 6.633], [3.513, 8.631, 2.433], [2.453, 3.013, 2.639], [1.912, 1.848, 8.734], [1.204, 9.434, 4.942], [6.966, 1.682, 5.626], [4.708, 5.378, 1.485], [10.006, 6.43, 5.133], [4.552, 4.13, 7.891], [4.7, 4.495, 4.824], [8.978, 9.508, 3.396], [6.211, 0.044, 2.338], [7.046, 6.724, 6.932], [9.386, 5.325, 1.6], [9.68, 1.898, 3.825], [3.944, 7.919, 6.004], [9.417, 3.413, 7.277], [7.052, 1.061, 9.355], [6.857, 7.743, 0.494], [6.931, 3.239, 2.231]], "O": [[10.127, 8.459, 4.759], [6.247, 1.577, 0.647], [10.692, 6.222, 0.104], [1.737, 10.786, 9.413], [2.983, 4.832, 6.22], [5.349, 7.954, 9.888], [4.209, 3.358, 1.433], [2.922, 10.61, 4.556], [7.996, 6.32, 5.113], [0.392, 2.498, 7.181], [5.621, 3.31, 6.269], [3.626, 9.572, 7.269], [1.604, 7.676, 6.554], [3.021, 5.077, 3.313], [8.892, 5.299, 7.838], [5.238, 0.471, 5.976], [5.972, 8.59, 6.716], [0.174, 10.765, 3.501], [9.022, 3.75, 0.159], [5.285, 6.501, 5.292], [3.545, 5.688, 10.544], [6.274, 1.731, 3.568], [10.682, 8.597, 9.326], [1.815, 9.705, 1.298], [10.766, 1.544, 1.474], [8.093, 6.894, 2.055], [2.126, 7.158, 1.639], [0.761, 2.805, 4.085], [9.193, 0.869, 10.254], [0.867, 5.965, 8.593], [6.924, 9.091, 3.284], [8.054, 2.728, 8.642], [0.518, 5.154, 6.064], [1.309, 4.387, 1.465], [8.369, 0.42, 2.132], [8.084, 6.588, 10.077], [10.802, 5.999, 3.206], [7.315, 0.09, 7.431], [8.897, 3.553, 2.758], [0.313, 10.226, 6.685], [8.677, 2.834, 5.469], [5.547, 3.002, 9.397], [4.624, 9.981, 1.359], [3.544, 6.576, 7.878], [3.466, 2.645, 4.546], [6.038, 5.536, 8.28], [7.421, 9.742, 10.8], [5.249, 10.799, 9.037], [5.194, 7.317, 1.986], [3.398, 1.569, 10.386], [0.503, 2.923, 9.902], [8.624, 0.192, 4.915], [2.628, 1.107, 2.171], [8.822, 7.93, 7.395], [9.944, 9.244, 1.336], [6.505, 4.622, 0.65], [2.664, 3.823, 8.676], [2.644, 8.331, 9.88], [2.738, 8.046, 4.23], [2.798, 1.752, 6.786], [5.929, 4.834, 3.225]], "Zr": [[9.706, 6.839, 8.972], [1.589, 3.26, 5.81]]}}, "run_times": ["r²SCAN response to a field in our DFT code, 4 runs (98 to 101 atoms): 25 to 28 s each on one H100."]}